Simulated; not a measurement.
{"formula": "Mg2Ag9In", "space_group": "P4/mmm", "property": "orbital make-up of the electronic states", "method": {"name": "r²SCAN, with Löwdin's projections of the states", "program": "our DFT code", "known_error": "In our tests on 61 crystals, our DFT code and VASP agreed within 0.05 eV on a centre and 1 point on a share nine times in ten, but another choice of orbitals often changes a share by 10 to 60% of itself, and typically moves a centre by 0.1 eV, or by 0.3 for an early metal's d and 0.7 for a metal's p."}, "notes": ["Our DFT code projects the states on free atoms' orbitals, made orthogonal by Löwdin's method, and our own script averages over energy, so counts and shares are approximate.", "A shell's centre is the mean energy of the middle 80% of its filled states, over all its element's atoms, and its marks are the means around their 10% and 90% points. Its count includes its share of the bonds, so a formally empty shell has one too.", "Energies are from the Fermi level, and states are counted down to −12 eV, or −17 for In 5s and In 5p. A shell may have gaps between its marks, so its centre is a mean and needn't be a level. Weight in a distant band can pull a mark far out, and the centre too.", "Densities of states are of both spins, and are converged to about 5%, except beside narrow peaks and in dips. Those at the Fermi level are averaged over about 0.1 eV, so beside a steep edge they take in its tail.", "These states are calculated without spin–orbit coupling, which would split In 5p."], "caution": "Some of these results are doubtful; see the notes after them.", "structure": {"cell": {"a": 4.143, "c": 12.422}, "sites": [["Mg", "2g", 0, 0, 0.336], ["Ag", "1c", 0.5, 0.5, 0], ["Ag", "2e", 0, 0.5, 0.5], ["Ag", "2h", 0.5, 0.5, 0.3361], ["Ag", "4i", 0, 0.5, 0.1716], ["In", "1a", 0, 0, 0]], "relaxed_in": "r²SCAN", "starting_structure": "a calculated one from the Alexandria database"}, "values": {"filled_shells": {"Ag 4d": {"electrons_per_atom": 9.9, "centre_eV": -5.07, "lower_mark_eV": -6.2, "upper_mark_eV": -3.9}, "In 5s": {"electrons_per_atom": 1.5, "centre_eV": -5.85, "lower_mark_eV": -8.4, "upper_mark_eV": -1.4}, "In 5p": {"electrons_per_atom": 2.7, "centre_eV": -3.21, "lower_mark_eV": -6.4, "upper_mark_eV": -0.4}}, "states_at_the_fermi_level_per_eV_per_atom": 0.24, "mean_states_per_eV_per_atom_in_ranges_from_the_fermi_level": {"−1.5 to 0 eV": 0.28, "−0.3 to 0 eV": 0.29, "0 to 0.3 eV": 0.24, "0 to 1.5 eV": 0.25}, "shares_at_the_fermi_level_percent": {"In 5p": 18, "Ag 4d": 11, "In 5s": 3, "the rest": 68}, "states_at_the_fermi_level_per_eV_per_atom_of_its_element": {"Ag 4d": 0.035, "In 5s": 0.077, "In 5p": 0.52}}, "ground_state": {"method": "r²SCAN", "program": "our DFT code", "energy_above_hull_meV_per_atom": 5, "magnetic_order": "none"}, "notes_on_the_results": {"notes": ["Within 1.5 eV of the Fermi level the density of states, per eV and atom and averaged over about 0.1 eV, is highest (0.32) at −0.40 eV. Within 1.5 eV of the Fermi level it is lowest (0.19) at −1.45 eV.", "The rest of the states lies in shells that aren't named, such as most elements' outer s, or in no orbital, as between the atoms. At the Fermi level it is so large that the named shells are a poor description. Most metals' empty p shells aren't projected on, so their neighbours' counts and shares take in part of that weight."]}, "run_times": {"this_property": ["Our DFT code, r²SCAN single point with density of states (12 atoms, 243 k-points, 1,536-point k-mesh for the density of states): 20 s on 16 vCPUs (AMD EPYC)."]}}